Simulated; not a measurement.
{"formula": "CsI", "space_group": "Pm-3m", "property": "the elastic constants, and the bulk, shear and Young's moduli", "method": {"name": "small strains, starting from the crystal as relaxed in SCAN", "program": "VASP 6.6.1", "run_in": "SCAN", "as_run": ["VASP strained the relaxed crystal, in SCAN."], "in_general": "The cell is strained slightly along each independent direction, its atoms are relaxed, and the elastic constants are read from the stresses, in the ground state's own method and magnetic order. The moduli are Hill's means for a dense polycrystal at 0 K. They say how a perfect crystal gives at first, and nothing of when it yields or breaks. Our DFT code, VASP or ABINIT gives the forces and stresses, and our own scripts fit the constants to them. Outside our DFT code they also relax the atoms, and they correct VASP's stress for its cutoff."}, "notes": ["VASP strained the relaxed crystal, in SCAN."], "structure": {"cell": {"a": 4.589}, "sites": [["Cs", "1a", 0, 0, 0], ["I", "1b", 0.5, 0.5, 0.5]], "relaxed_in": "SCAN", "starting_structure": "a measured one from the Crystallography Open Database"}, "values": {"bulk_modulus_in_GPa": 13, "shear_modulus_in_GPa": 8, "Young's_modulus_in_GPa": 20}, "notes_on_the_results": {"notes": ["Elastic constants in GPa (atoms relaxed under strains of about 1%): C₁₁ = 25.3, C₁₂ = 6.7, C₄₄ = 7.0.", "A polycrystal, by Hill's mean: bulk modulus 12.9 GPa, shear modulus 7.8 GPa, Young's modulus 19.6 GPa, Poisson's ratio 0.25."]}, "run_times": {"this_calculation": ["The learned potential PET-OMat, finite-difference Hessian to precondition DFT's relaxation, 2 runs (2 atoms): 1 s each on 4 vCPUs (AMD EPYC).", "VASP, SCAN relaxation in a fixed cell for the elastic constants, 2 runs (2 atoms, 256 k-points, 1 step): 42 to 44 s each on 4 vCPUs (Intel Xeon).", "Together these used 5.9 vCPU-minutes."]}}